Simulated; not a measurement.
{"material": "amorphous SiO₂/largely crystalline HfO₂ with an oxide layer of 50% Ra and 50% Th", "family": "dipole layers between amorphous silica and largely crystalline hafnia", "design": {"dopant": "Ra", "codopant": "Th", "share": 50}, "added_cations_1e14_per_cm2": {"Ra": 3.63, "Th": 3.63}, "method": "Learned potentials made this structure. NEP89 quenched the two films, and PET-MAD relaxed them, and then, with every mass set to 25 u, melted the middle of the stack at 5000 K, held it at 3200 K for 4.5 ps, cooled it to 1400 K in 9 ps and then to 100 K, and relaxed it. r²SCAN at 500 eV (PAW, Γ point, dipole correction) then relaxed it for up to 12 steps, towards 0.12 eV/Å. Atoms tagged 0 stayed where the potentials put them, and those tagged 2 moved as one body. The undoped stacks' and crystalline oxides' values were calculated beforehand in the DFT code, with the same PAW files. A threshold shift is the vacuum step of a blank, which is the same stack with a layer of HfO₂, less this stack's.", "check_against_measurements": "This method missed its check: for six elements, differences between mean shifts were 0.32 V off, where 0.25 was allowed and predicting no change gives 0.44. That supports a large change's direction, and not its size. The other quantities are unchecked. No measured shift was compared for Ra. No measured shift was compared for Th.", "limits": "There is no silicon channel, gate metal or fixed charge, and the layer was put at the interface by hand. The potentials have no explicit long-range electrostatics. PET-MAD's energies favour large dipoles more than r²SCAN's do, so it probably exaggerates differences between layers. The slab's free faces can set its gap. The melt's height is fixed by an assumed volume for each oxide, which the added thickness mostly repeats.", "note": "This is one small glass. Its step scatters from glass to glass by 0.6 to 1.2 V, depending on the layer, so only the mean of many is a prediction. A state's shares are as the DFT code divides it among the atoms, and another division would give other shares.", "zero_of_the_shifts": "The blank only adds HfO₂ to HfO₂, which should shift nothing, yet its vacuum step lies 0.26 ± 0.05 V from that of the stack with no layer, for an unknown cause. So the zero of these shifts is unsure by about that much, and those from the blank were mostly more negative than the measured ones.", "threshold_shift_of_all_cells_V": {"mean": -0.759, "standard_error": 0.076, "cells": 128, "mean_from_the_stack_with_no_layer": -0.494}, "r2SCAN": {"vacuum_step_hafnia_less_silica_eV": -0.859, "slab_gap_eV": 4.007, "highest_filled_state_shares": {"Si": 0.04, "O": 0.93, "Hf": 0.0, "Th": 0.01, "Ra": 0.02}, "lowest_empty_state_shares": {"Si": 0.03, "O": 0.6, "Hf": 0.14, "Th": 0.12, "Ra": 0.11}, "threshold_shift_V": -0.514, "largest_force_left_eV_per_angstrom": 0.112, "dopants": {"Ra": {"effective_coordination_number": 5.26, "oxygen_bond_angstrom": 2.717, "share_of_its_oxygens_on_Si": 0.5, "share_of_its_oxygens_on_Hf": 0.55}, "Th": {"effective_coordination_number": 5.67, "oxygen_bond_angstrom": 2.324, "share_of_its_oxygens_on_Si": 0.42, "share_of_its_oxygens_on_Hf": 0.53}}, "Si_O_Si_bridges": 41, "oxygens_on_one_Si": 14, "O_O_bonds": 0}, "structure_from_the_learned_potentials": {"cell_angstrom": [10.5, 10.5, 30.0], "elements": "Si Si Si O Si O Si O O O O Si Si Si Si O O Si O Si Si O O Si O Si O O Si O O Si O Si O Si Si O Si Si Si O O O O O O O O Si O O O O Si O O O O O O O O O O O O O O O O O O Hf Hf O O O O O O O O O Hf O O O O O O O O Hf O O O Hf O Hf O O Hf O Hf Hf Hf O O O Hf O O Hf Hf O O Hf O O Hf Hf O O O Hf Hf O O Hf Hf O Hf O O O O Hf Hf O O Hf O O Th O O Th O O Ra Ra O O Th O O O Th O O O Ra Ra", "tags": "10111100011101110101110110100110100001000111000001010100100100000101011121111211211122212221211122121122112222222211222211212111121121211212122111111111111111111111", "positions_angstrom": [[3.853, 5.067, 14.853], [4.583, 10.281, 6.263], [4.397, 7.312, 10.576], [9.968, 9.773, 13.163], [9.006, 8.919, 12.104], [8.233, 3.934, 10.242], [7.96, 3.932, 8.648], [3.571, 0.845, 5.505], [2.392, 4.998, 7.767], [1.002, 3.247, 11.509], [5.757, 7.012, 9.754], [5.465, 5.128, 12.299], [2.43, 1.911, 6.022], [3.393, 0.075, 17.468], [5.258, 2.355, 10.675], [2.864, 0.554, 9.834], [4.439, 0.126, 7.866], [0.628, 4.399, 12.598], [9.932, 1.533, 7.521], [8.429, 5.19, 11.25], [8.073, 1.007, 11.246], [4.14, 8.897, 10.941], [4.771, 2.489, 9.044], [3.501, 10.41, 11.182], [5.057, 3.768, 11.478], [3.667, 1.329, 8.667], [3.158, 6.618, 9.837], [2.744, 3.464, 5.594], [8.448, 7.494, 6.82], [3.219, 6.568, 14.833], [4.555, 0.069, 18.707], [3.612, 7.319, 6.55], [3.512, 1.339, 16.497], [7.721, 10.218, 6.081], [0.664, 5.128, 5.901], [2.115, 6.365, 8.598], [6.062, 6.389, 8.288], [8.825, 1.728, 12.456], [2.249, 4.91, 6.142], [8.604, 1.15, 8.375], [9.87, 1.815, 5.917], [3.643, 9.135, 16.752], [9.963, 8.536, 10.743], [8.664, 6.407, 10.214], [9.361, 3.34, 5.58], [0.924, 1.578, 5.452], [7.606, 2.42, 8.19], [9.434, 7.773, 8.098], [8.337, 8.736, 5.779], [9.834, 7.348, 9.604], [4.711, 6.505, 7.428], [4.518, 1.159, 11.552], [7.852, 10.403, 7.694], [7.807, 9.937, 11.615], [9.651, 4.77, 6.324], [9.295, 4.494, 7.896], [0.706, 6.506, 9.39], [6.132, 10.405, 5.736], [3.072, 6.178, 5.494], [7.052, 5.328, 12.127], [4.128, 8.732, 5.964], [7.008, 7.414, 7.514], [8.808, 6.131, 5.989], [6.715, 4.896, 8.278], [2.352, 7.602, 7.56], [0.41, 8.814, 16.685], [8.712, 0.802, 5.338], [4.621, 6.467, 11.959], [2.51, 1.845, 7.649], [9.036, 0.946, 9.916], [9.45, 8.593, 20.984], [9.582, 4.954, 12.327], [8.664, 1.606, 24.589], [3.415, 6.866, 20.504], [0.655, 1.596, 19.188], [9.992, 6.81, 18.94], [2.134, 1.563, 20.584], [8.634, 3.357, 22.634], [0.014, 4.409, 16.844], [0.995, 0.992, 14.77], [0.98, 8.592, 24.662], [10.072, 10.25, 19.047], [4.478, 5.114, 20.966], [2.122, 5.232, 20.18], [4.789, 5.094, 23.118], [8.668, 8.598, 24.598], [8.632, 10.345, 22.642], [5.269, 4.988, 13.935], [5.909, 3.348, 22.822], [3.419, 1.599, 24.601], [8.637, 6.856, 22.633], [2.079, 0.025, 18.457], [0.664, 6.85, 22.833], [3.233, 3.424, 20.384], [7.347, 1.681, 20.971], [7.419, 5.037, 20.478], [3.42, 8.589, 24.589], [7.378, 6.847, 24.215], [7.331, 7.424, 19.166], [10.044, 5.102, 23.12], [9.928, 5.072, 20.93], [7.446, 2.768, 18.649], [7.373, 3.352, 24.215], [3.385, 6.828, 22.641], [8.636, 6.701, 20.512], [3.258, 10.26, 20.52], [10.044, 8.597, 23.132], [3.379, 10.351, 22.644], [3.38, 3.338, 22.635], [3.418, 5.085, 24.595], [10.045, 1.6, 23.127], [0.978, 1.6, 24.657], [0.975, 5.1, 24.653], [7.376, 10.349, 24.223], [8.664, 10.442, 20.546], [0.029, 1.657, 17.159], [0.657, 3.35, 22.836], [2.129, 10.346, 24.232], [6.229, 8.595, 24.646], [0.658, 10.347, 22.849], [8.481, 3.393, 20.57], [5.974, 1.543, 19.527], [6.223, 5.098, 24.644], [4.356, 7.138, 18.75], [8.665, 5.106, 24.585], [0.658, 5.067, 18.769], [8.836, 3.068, 17.129], [4.653, 3.028, 19.064], [7.188, 10.368, 19.182], [2.128, 6.842, 24.225], [3.548, 7.067, 16.846], [1.804, 6.711, 17.874], [4.788, 1.599, 23.124], [7.874, 9.061, 16.248], [6.226, 1.605, 24.648], [9.86, 3.355, 19.049], [7.51, 4.188, 16.193], [4.796, 8.593, 23.122], [0.637, 8.468, 18.616], [5.904, 10.349, 22.838], [9.904, 1.573, 20.908], [2.128, 3.346, 24.223], [5.91, 6.844, 22.824], [2.042, 8.516, 20.156], [0.587, 1.405, 12.601], [1.89, 3.241, 18.595], [0.463, 3.447, 13.962], [1.661, 2.883, 15.939], [6.75, 1.808, 10.802], [4.615, 1.385, 21.024], [6.004, 5.075, 18.302], [1.624, 7.932, 13.279], [5.614, 7.151, 16.448], [8.538, 7.616, 12.841], [6.29, 8.762, 17.807], [1.61, 5.61, 12.688], [3.976, 4.944, 16.489], [4.484, 8.664, 21.018], [9.672, 10.352, 15.738], [2.36, 10.332, 12.282], [3.198, 3.658, 14.442], [8.19, 1.536, 15.985], [8.025, 6.491, 14.988], [5.901, 2.259, 14.967]]}, "structure_after_r2SCAN": {"cell_angstrom": [10.5, 10.5, 30.0], "elements": "Si Si Si O Si O Si O O O O Si Si Si Si O O Si O Si Si O O Si O Si O O Si O O Si O Si O Si Si O Si Si Si O O O O O O O O Si O O O O Si O O O O O O O O O O O O O O O O O O Hf Hf O O O O O O O O O Hf O O O O O O O O Hf O O O Hf O Hf O O Hf O Hf Hf Hf O O O Hf O O Hf Hf O O Hf O O Hf Hf O O O Hf Hf O O Hf Hf O Hf O O O O Hf Hf O O Hf O O Th O O Th O O Ra Ra O O Th O O O Th O O O Ra Ra", "tags": "10111100011101110101110110100110100001000111000001010100100100000101011121111211211122212221211122121122112222222211222211212111121121211212122111111111111111111111", "positions_angstrom": [[3.915, 4.58, 14.694], [4.583, 10.281, 6.263], [4.415, 7.263, 10.587], [9.971, 9.552, 13.143], [9.016, 8.743, 12.071], [8.225, 3.868, 10.235], [7.96, 3.932, 8.648], [3.571, 0.845, 5.505], [2.392, 4.998, 7.767], [0.879, 3.036, 11.38], [5.772, 6.985, 9.759], [5.488, 5.032, 12.249], [2.43, 1.911, 6.022], [3.555, -0.504, 17.299], [5.266, 2.279, 10.642], [2.876, 0.514, 9.811], [4.439, 0.126, 7.866], [0.623, 4.177, 12.516], [9.932, 1.533, 7.521], [8.455, 5.121, 11.252], [8.04, 0.85, 11.203], [4.18, 8.847, 10.944], [4.771, 2.489, 9.044], [3.506, 10.352, 11.157], [5.103, 3.707, 11.38], [3.667, 1.329, 8.667], [3.163, 6.612, 9.829], [2.744, 3.464, 5.594], [8.448, 7.494, 6.82], [3.241, 6.063, 14.726], [4.766, -0.505, 18.484], [3.612, 7.319, 6.55], [3.565, 0.769, 16.352], [7.721, 10.218, 6.081], [0.664, 5.128, 5.901], [2.115, 6.365, 8.598], [6.062, 6.389, 8.288], [8.664, 1.564, 12.487], [2.249, 4.91, 6.142], [8.604, 1.15, 8.375], [9.87, 1.815, 5.917], [3.818, 8.566, 16.575], [9.99, 8.46, 10.713], [8.703, 6.309, 10.18], [9.361, 3.34, 5.58], [0.924, 1.578, 5.452], [7.606, 2.42, 8.19], [9.434, 7.773, 8.098], [8.337, 8.736, 5.779], [9.84, 7.288, 9.585], [4.711, 6.505, 7.428], [4.525, 1.097, 11.538], [7.852, 10.403, 7.694], [7.816, 9.775, 11.56], [9.651, 4.77, 6.324], [9.295, 4.494, 7.896], [0.699, 6.451, 9.344], [6.132, 10.405, 5.736], [3.072, 6.178, 5.494], [7.059, 5.272, 12.076], [4.128, 8.732, 5.964], [7.008, 7.414, 7.514], [8.808, 6.131, 5.989], [6.715, 4.896, 8.278], [2.352, 7.602, 7.56], [0.738, 8.206, 16.519], [8.712, 0.802, 5.338], [4.623, 6.377, 11.95], [2.51, 1.845, 7.649], [9.042, 0.878, 9.906], [9.713, 7.968, 20.788], [9.547, 4.755, 12.358], [8.899, 0.966, 24.39], [3.632, 6.244, 20.296], [0.885, 0.979, 19.039], [10.159, 6.192, 18.754], [2.366, 0.926, 20.442], [8.869, 2.716, 22.435], [0.262, 3.843, 16.778], [1.058, 0.663, 14.627], [1.214, 7.952, 24.463], [10.239, 9.639, 18.796], [4.714, 4.494, 20.772], [2.34, 4.609, 20.089], [5.023, 4.454, 22.92], [8.902, 7.958, 24.399], [8.866, 9.705, 22.443], [5.35, 4.697, 13.841], [6.143, 2.707, 22.623], [3.653, 0.958, 24.402], [8.872, 6.216, 22.434], [2.282, -0.606, 18.338], [0.899, 6.21, 22.634], [3.463, 2.801, 20.208], [7.568, 1.046, 20.797], [7.65, 4.408, 20.295], [3.654, 7.949, 24.39], [7.613, 6.207, 24.016], [7.499, 6.852, 19.062], [10.279, 4.462, 22.921], [10.168, 4.457, 20.726], [7.664, 2.179, 18.478], [7.607, 2.712, 24.016], [3.62, 6.188, 22.442], [8.817, 6.089, 20.317], [3.488, 9.633, 20.33], [10.279, 7.957, 22.933], [3.613, 9.711, 22.445], [3.614, 2.698, 22.436], [3.652, 4.445, 24.396], [10.28, 0.96, 22.928], [1.212, 0.96, 24.458], [1.21, 4.46, 24.454], [7.61, 9.709, 24.024], [8.877, 9.799, 20.332], [0.272, 1.101, 17.035], [0.891, 2.71, 22.637], [2.364, 9.705, 24.033], [6.464, 7.955, 24.447], [0.892, 9.707, 22.65], [8.671, 2.757, 20.377], [6.2, 0.935, 19.338], [6.458, 4.458, 24.445], [4.577, 6.558, 18.572], [8.9, 4.466, 24.386], [0.836, 4.448, 18.732], [9.064, 2.503, 16.97], [4.856, 2.395, 18.893], [7.384, 9.761, 18.996], [2.362, 6.201, 24.026], [3.691, 6.51, 16.702], [2.036, 6.124, 17.872], [5.022, 0.959, 22.926], [8.137, 8.436, 16.221], [6.46, 0.964, 24.449], [10.078, 2.718, 18.915], [7.83, 3.638, 15.973], [5.03, 7.953, 22.923], [0.849, 7.828, 18.468], [6.138, 9.708, 22.639], [10.127, 0.907, 20.731], [2.363, 2.706, 24.024], [6.145, 6.204, 22.625], [2.249, 7.909, 20.026], [0.543, 1.201, 12.544], [2.102, 2.645, 18.509], [0.542, 3.188, 13.861], [1.918, 2.398, 15.83], [6.732, 1.651, 10.714], [4.863, 0.735, 20.842], [6.192, 4.451, 18.08], [1.82, 7.732, 13.293], [5.739, 6.593, 16.245], [8.525, 7.42, 12.739], [6.445, 8.138, 17.658], [1.566, 5.424, 12.538], [4.021, 4.373, 16.321], [4.72, 8.039, 20.827], [9.878, 9.805, 15.745], [2.363, 10.209, 12.234], [3.294, 3.208, 14.167], [8.4, 0.977, 15.828], [8.194, 6.027, 14.844], [6.567, 2.002, 14.284]]}, "run_times": ["melt and quench of 2 cells with the learned potential PET-MAD, 64 runs (164 atoms): 2,146 to 8,077 s each on 4 vCPUs (AMD EPYC, Intel Xeon).", "r²SCAN relaxation, 128 runs (164 atoms): 296 to 2,464 s each on 16 vCPUs (AMD EPYC, Intel Xeon).", "HSE06 single point, 4 runs (164 atoms): 992 to 1,272 s each on 16 vCPUs (Intel Xeon)."]}